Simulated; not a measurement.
{"formula": "MnS", "space_group": "Fm-3m", "property": "relaxed structure and ground state", "method": {"name": "r²SCANh", "program": "dft", "in_general": "The crystal is relaxed with density functional theory in a plane-wave PAW code, using r²SCANh, a hybrid of r²SCAN with a tenth of exact exchange, with spin. DFT starts from a learned potential's guess (PET-MAD or PET-OMat) where that lies near the starting structure, and from the starting structure too where the guess goes far. A few collinear magnetic orders are tried wherever a moment survives, and the relaxation keeps the starting symmetry unless such an order lowers it. All this is at 0 K, for perfectly ordered crystals, without zero-point energy, spin–orbit coupling, a Hubbard U or long-range dispersion forces. Here r²SCAN relaxes each crystal first and searches its magnetic orders. r²SCANh then relaxes it again on a coarser k-mesh, and its energy is corrected to the usual mesh by the change that r²SCAN shows between the two. That leaves an error of about 2 meV per atom in an insulator, and up to 20 in a metal. Where both functionals give a crystal no moments and a gap of over 0.15 eV, and r²SCAN shows that the coarser mesh displaces its structure, that is corrected in the same way."}, "structure": {"cell": {"a": 5.194}, "sites": [["Mn", "4a", 0, 0, 0], ["S", "4b", 0.5, 0.5, 0.5]], "relaxed_in": "r²SCANh", "starting_structure": "a measured one from the Crystallography Open Database", "before_relaxation": {"space_group": "Fm-3m", "cell": {"a": 5.224}, "sites": [["Mn", "4a", 0, 0, 0], ["S", "4b", 0.5, 0.5, 0.5]]}}, "values": {"volume_Å3_per_atom": 17.51, "density_g_per_cm3": 4.13, "formation_energy_eV_per_atom": -1.216, "band_gap_eV": 2.76, "least_direct_gap_eV": 3.29, "magnetic_order": "antiferromagnetic", "net_spin_moment_μB_per_formula_unit": 0.0, "largest_atomic_spin_moment_μB": 4.4}, "measured": ["Measured at an unlisted temperature: a = 5.224 Å (Wyckoff, Crystal Structures, volume 1, 1963; COD 9008675). The relaxed volume is 1.7% smaller."], "notes_on_the_results": {"notes": ["Relaxed MnS: space group Fm-3m, 2 atoms in the primitive cell, 17.51 Å³ per atom, 4.13 g/cm³", "Neighbours: Mn has 6 S at 2.60 Å [MnS₆ octahedron]. S has 6 Mn at 2.60 Å. The shortest Mn–Mn distance is 3.67 Å.", "DFT ends in this structure both from the starting structure and from a learned potential's guess.", "Formation energy: −1.216 eV per atom, from antiferromagnetic δ-Mn (space group Im-3m, not its usual form) and orthorhombic S₈ (space group Fddd).", "Magnetism: antiferromagnetic, with no net moment. Spins are opposed in half of the Mn–Mn pairs at 3.67 Å and in all at 5.19 Å. The spins form alternating (111) layers, 3.0 Å apart. The pairs that S bridges at over 140° are Mn–S–Mn at 5.19 Å (180°), all opposed. The moments within atomic spheres, whose radii are about 0.4 of each atom's shortest bond and so grow with it, are Mn ±4.40 μB. r²SCAN searched the magnetic orders from five collinear starts, and its best with opposed spins was then relaxed in r²SCANh, as were parallel spins. In r²SCANh it lies 80 meV per Mn below them. In r²SCAN itself, the best order with opposed spins lies 116 meV per Mn below parallel spins.", "This order strains the crystal by up to 0.3%, which is averaged out in the structure above.", "r²SCAN had relaxed the crystal to 17.26 Å³ per atom.", "Band gap (r²SCANh): 2.76 eV, indirect. The least direct gap is 3.29 eV. That is in the zone of the magnetic cell, which is twice as large as the crystal's primitive cell and folds its bands. On this structure r²SCAN's gap is 1.75 eV, and its least direct gap is 2.20 eV."]}, "run_times": {"this_calculation": ["r²SCAN single point, 14 runs (spin-polarised): from 1 s (2 atoms, 6×6×6 k-mesh) to 22 s (4 atoms, 864 k-points, light settings) on 4 vCPUs, summing to 2.1 min.", "r²SCAN relaxation, 4 runs (spin-polarised): from 4 s (2 atoms, 1,024 k-points, 2 steps) to 37 s (4 atoms, 108 k-points, 5 steps) on 4 vCPUs (Intel Xeon), summing to 68 s.", "r²SCANh single point, 4 runs (spin-polarised): from 4 s (2 atoms, 128 k-points) to 13 s (4 atoms, 64 k-points) on 16 vCPUs (AMD EPYC), summing to 31 s.", "PBEsol+U single point, 2 runs (spin-polarised): 1 s (4 atoms, 32 k-points) and 1 s (2 atoms, 4×4×4 k-mesh) on 4 vCPUs (AMD EPYC).", "r²SCANh relaxation, 2 runs (spin-polarised): 24 s (2 atoms, 128 k-points, 3 steps) and 38 s (4 atoms, 64 k-points, 4 steps) on 16 vCPUs (Intel Xeon).", "r²SCAN single point with band energies, 2 runs (4 atoms, 500 k-points, spin-polarised): 6 s (bands at 8 k-points) and 10 s (bands at 99 k-points) on 4 vCPUs (AMD EPYC).", "r²SCANh single point with band energies (4 atoms, 108 k-points, bands at 3 k-points, spin-polarised): 16 s on 16 vCPUs (AMD EPYC).", "Together these used 43 vCPU-minutes."]}}